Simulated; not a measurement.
{"series": "The resistance that guests add to the Σ3 (112)[1-10] symmetric tilt boundary of Al (fcc)", "what_changes": "the guest", "about": "These values are gathered from the members' own records, and the series may have further members that aren't given here. A pair of members is compared in the methods that have both. The methods disagree on it if two put it in opposite orders, each by more than any stated margin, and it's otherwise too close to tell if one is within that margin. Signs are counted likewise. A percentage is null where the mean size is within the margin. Agreement between methods doesn't show that they're right.", "quantities": [{"quantity": "the added specific resistance at 1.28 guests per nm², in fΩ m²", "methods_and_checks": ["Landauer transmission from plane-wave DFT, in r²SCAN, PBEsol and LAK (the meta-GGA of Lebeda, Aschebrock and Kümmel), across one flat, ordered boundary that r²SCAN relaxed from potentials' proposals. The resistance leaves out the perfect crystals' ballistic one. We found no usable measurement of what a known amount of an impurity adds to a boundary's resistance. On elemental metals' clean boundaries this method missed its lab check, as in earlier studies, since real polycrystals resisted up to several times as much. The guests are an ordered array, relaxed from the lowest site that a dilute search found."], "members": [{"member": "Cu", "note": "The clean boundary has 0.339 fΩ m² in r²SCAN. From its start at the searched site the grains slid by 0.3 Å, and neighbours' distances changed by up to 1.3 Å. So the boundary has changed its form, and the added resistance includes that. In r²SCAN and PBEsol and LAK this cell or the clean one lacks the second, refined self-consistent run, so their difference is less sure.", "r²SCAN": -0.028, "PBEsol": -0.016, "LAK": -0.032}, {"member": "F", "note": "The clean boundary has 0.339 fΩ m² in r²SCAN. In r²SCAN and PBEsol and LAK this cell or the clean one lacks the second, refined self-consistent run, so their difference is less sure.", "r²SCAN": 0.077, "PBEsol": 0.072, "LAK": 0.08}, {"member": "H", "note": "The clean boundary has 0.339 fΩ m² in r²SCAN. From its start at the searched site the grains slid by 1.0 Å, and neighbours' distances changed by up to 1.0 Å. So the boundary has changed its form, and the added resistance includes that. In r²SCAN and PBEsol and LAK this cell or the clean one lacks the second, refined self-consistent run, so their difference is less sure.", "r²SCAN": 0.01, "PBEsol": 0.008, "LAK": 0.011}, {"member": "Mg", "note": "The clean boundary has 0.339 fΩ m² in r²SCAN. From its start at the searched site the grains slid by 0.2 Å, and neighbours' distances changed by up to 1.2 Å. So the boundary has changed its form, and the added resistance includes that. In r²SCAN and PBEsol and LAK this cell or the clean one lacks the second, refined self-consistent run, so their difference is less sure.", "r²SCAN": -0.007, "PBEsol": 0.0, "LAK": -0.01}, {"member": "Ni", "note": "The clean boundary has 0.339 fΩ m² in r²SCAN. From its start at the searched site the grains slid by 0.4 Å, and neighbours' distances changed by up to 0.2 Å. So the boundary has changed its form, and the added resistance includes that. In r²SCAN and PBEsol and LAK this cell or the clean one lacks the second, refined self-consistent run, so their difference is less sure.", "r²SCAN": 0.085, "PBEsol": 0.071, "LAK": 0.089}, {"member": "O", "note": "The clean boundary has 0.339 fΩ m² in r²SCAN. In r²SCAN and PBEsol and LAK this cell or the clean one lacks the second, refined self-consistent run, so their difference is less sure.", "r²SCAN": 0.081, "PBEsol": 0.07, "LAK": 0.086}, {"member": "Si", "note": "The clean boundary has 0.339 fΩ m² in r²SCAN. From its start at the searched site the grains slid by 0.2 Å, and neighbours' distances changed by up to 1.2 Å. So the boundary has changed its form, and the added resistance includes that. In r²SCAN and PBEsol and LAK this cell or the clean one lacks the second, refined self-consistent run, so their difference is less sure.", "r²SCAN": -0.023, "PBEsol": -0.021, "LAK": -0.024}, {"member": "Ti", "note": "The clean boundary has 0.339 fΩ m² in r²SCAN. From its start at the searched site the grains slid by 0.2 Å, and neighbours' distances changed by up to 1.2 Å. So the boundary has changed its form, and the added resistance includes that. In r²SCAN and PBEsol and LAK this cell or the clean one lacks the second, refined self-consistent run, so their difference is less sure. In the transmission's longer slab r²SCAN leaves a force of 0.12 eV/Å on a relaxed atom.", "r²SCAN": 0.142, "PBEsol": 0.136, "LAK": 0.142}], "agreement": {"margin": 0.01, "all methods": {"on_each_member's_sign": {"agree": 6, "disagree": 0, "too_close_to_tell": 2}, "on_each_pair's_order": {"agree": 23, "disagree": 0, "too_close_to_tell": 5}}, "PBEsol against r²SCAN": {"on_each_member's_sign": {"agree": 6, "disagree": 0, "too_close_to_tell": 2}, "on_each_pair's_order": {"agree": 23, "disagree": 0, "too_close_to_tell": 5}, "mean_difference": -0.00212, "mean_absolute_difference_as_percent_of_the_mean_size": 13.0, "mean_absolute_difference_in_changes_between_members_as_percent_of_their_mean_size": 14.5}, "LAK against r²SCAN": {"on_each_member's_sign": {"agree": 6, "disagree": 0, "too_close_to_tell": 2}, "on_each_pair's_order": {"agree": 24, "disagree": 0, "too_close_to_tell": 4}, "mean_difference": 0.000625, "mean_absolute_difference_as_percent_of_the_mean_size": 4.6, "mean_absolute_difference_in_changes_between_members_as_percent_of_their_mean_size": 5.4}}}, {"quantity": "the added specific resistance at 2.56 guests per nm², in fΩ m²", "methods_and_checks": ["Landauer transmission from plane-wave DFT, in r²SCAN, PBEsol and LAK (the meta-GGA of Lebeda, Aschebrock and Kümmel), across one flat, ordered boundary that r²SCAN relaxed from potentials' proposals. The resistance leaves out the perfect crystals' ballistic one. We found no usable measurement of what a known amount of an impurity adds to a boundary's resistance. On elemental metals' clean boundaries this method missed its lab check, as in earlier studies, since real polycrystals resisted up to several times as much. The guests are an ordered array, relaxed from the lowest site that a dilute search found."], "members": [{"member": "Cu", "note": "The clean boundary has 0.339 fΩ m² in r²SCAN. From its start at the searched site the grains slid by 0.4 Å, and neighbours' distances changed by up to 1.3 Å. So the boundary has changed its form, and the added resistance includes that. In r²SCAN and PBEsol and LAK this cell or the clean one lacks the second, refined self-consistent run, so their difference is less sure.", "r²SCAN": 0.0, "PBEsol": 0.014, "LAK": -0.005}, {"member": "F", "note": "The clean boundary has 0.339 fΩ m² in r²SCAN. In r²SCAN and PBEsol and LAK this cell or the clean one lacks the second, refined self-consistent run, so their difference is less sure.", "r²SCAN": 0.165, "PBEsol": 0.159, "LAK": 0.168}, {"member": "H", "note": "The clean boundary has 0.339 fΩ m² in r²SCAN. In r²SCAN and PBEsol and LAK this cell or the clean one lacks the second, refined self-consistent run, so their difference is less sure.", "r²SCAN": 0.057, "PBEsol": 0.045, "LAK": 0.061}, {"member": "Mg", "note": "The clean boundary has 0.339 fΩ m² in r²SCAN. From its start at the searched site the grains slid by 0.3 Å, and neighbours' distances changed by up to 1.2 Å. So the boundary has changed its form, and the added resistance includes that. In r²SCAN and PBEsol and LAK this cell or the clean one lacks the second, refined self-consistent run, so their difference is less sure.", "r²SCAN": 0.006, "PBEsol": 0.016, "LAK": 0.002}, {"member": "Ni", "note": "The clean boundary has 0.339 fΩ m² in r²SCAN. From its start at the searched site the grains slid by 0.4 Å, and neighbours' distances changed by up to 0.4 Å. So the boundary has changed its form, and the added resistance includes that. In r²SCAN and PBEsol and LAK this cell or the clean one lacks the second, refined self-consistent run, so their difference is less sure.", "r²SCAN": 0.142, "PBEsol": 0.127, "LAK": 0.147}, {"member": "O", "note": "The clean boundary has 0.339 fΩ m² in r²SCAN. In r²SCAN and PBEsol and LAK this cell or the clean one lacks the second, refined self-consistent run, so their difference is less sure.", "r²SCAN": 0.141, "PBEsol": 0.135, "LAK": 0.145}, {"member": "Si", "note": "The clean boundary has 0.339 fΩ m² in r²SCAN. From its start at the searched site the grains slid by 0.2 Å, and neighbours' distances changed by up to 1.1 Å. So the boundary has changed its form, and the added resistance includes that. In r²SCAN and PBEsol and LAK this cell or the clean one lacks the second, refined self-consistent run, so their difference is less sure.", "r²SCAN": -0.016, "PBEsol": -0.015, "LAK": -0.014}, {"member": "Ti", "note": "The clean boundary has 0.339 fΩ m² in r²SCAN. From its start at the searched site the grains slid by 0.2 Å, and neighbours' distances changed by up to 1.2 Å. So the boundary has changed its form, and the added resistance includes that. In r²SCAN and PBEsol and LAK this cell or the clean one lacks the second, refined self-consistent run, so their difference is less sure. In the transmission's longer slab r²SCAN leaves a force of 0.13 eV/Å on a relaxed atom.", "r²SCAN": 0.291, "PBEsol": 0.279, "LAK": 0.291}], "agreement": {"margin": 0.01, "all methods": {"on_each_member's_sign": {"agree": 6, "disagree": 0, "too_close_to_tell": 2}, "on_each_pair's_order": {"agree": 25, "disagree": 0, "too_close_to_tell": 3}}, "PBEsol against r²SCAN": {"on_each_member's_sign": {"agree": 6, "disagree": 0, "too_close_to_tell": 2}, "on_each_pair's_order": {"agree": 26, "disagree": 0, "too_close_to_tell": 2}, "mean_difference": -0.00325, "mean_absolute_difference_as_percent_of_the_mean_size": 9.3, "mean_absolute_difference_in_changes_between_members_as_percent_of_their_mean_size": 10.2}, "LAK against r²SCAN": {"on_each_member's_sign": {"agree": 6, "disagree": 0, "too_close_to_tell": 2}, "on_each_pair's_order": {"agree": 25, "disagree": 0, "too_close_to_tell": 3}, "mean_difference": 0.00113, "mean_absolute_difference_as_percent_of_the_mean_size": 3.3, "mean_absolute_difference_in_changes_between_members_as_percent_of_their_mean_size": 3.5}}}, {"quantity": "the added specific resistance at 5.12 guests per nm², in fΩ m²", "methods_and_checks": ["Landauer transmission from plane-wave DFT, in r²SCAN, PBEsol and LAK (the meta-GGA of Lebeda, Aschebrock and Kümmel), across one flat, ordered boundary that r²SCAN relaxed from potentials' proposals. The resistance leaves out the perfect crystals' ballistic one. We found no usable measurement of what a known amount of an impurity adds to a boundary's resistance. On elemental metals' clean boundaries this method missed its lab check, as in earlier studies, since real polycrystals resisted up to several times as much. The guests are an ordered array, relaxed from the lowest site that a dilute search found."], "members": [{"member": "Cu", "note": "The clean boundary has 0.339 fΩ m² in r²SCAN. In r²SCAN and PBEsol and LAK this cell or the clean one lacks the second, refined self-consistent run, so their difference is less sure.", "r²SCAN": 0.073, "PBEsol": 0.08, "LAK": 0.073}, {"member": "F", "note": "The clean boundary has 0.339 fΩ m² in r²SCAN. From its start at the searched site the grains slid by 0.9 Å, and neighbours' distances changed by up to 1.4 Å. So the boundary has changed its form, and the added resistance includes that. In r²SCAN and PBEsol and LAK this cell or the clean one lacks the second, refined self-consistent run, so their difference is less sure.", "r²SCAN": 0.381, "PBEsol": 0.383, "LAK": 0.392}, {"member": "H", "note": "The clean boundary has 0.339 fΩ m² in r²SCAN. From its start at the searched site the grains slid by 0.4 Å, and neighbours' distances changed by up to 0.4 Å. So the boundary has changed its form, and the added resistance includes that. In r²SCAN and PBEsol and LAK this cell or the clean one lacks the second, refined self-consistent run, so their difference is less sure.", "r²SCAN": 0.097, "PBEsol": 0.077, "LAK": 0.104}, {"member": "Mg", "note": "The clean boundary has 0.339 fΩ m² in r²SCAN. From its start at the searched site the grains slid by 0.2 Å, and neighbours' distances changed by up to 1.1 Å. So the boundary has changed its form, and the added resistance includes that. In r²SCAN and PBEsol and LAK this cell or the clean one lacks the second, refined self-consistent run, so their difference is less sure.", "r²SCAN": 0.014, "PBEsol": 0.025, "LAK": 0.01}, {"member": "Ni", "note": "The clean boundary has 0.339 fΩ m² in r²SCAN. In r²SCAN and PBEsol and LAK this cell or the clean one lacks the second, refined self-consistent run, so their difference is less sure.", "r²SCAN": 0.225, "PBEsol": 0.214, "LAK": 0.236}, {"member": "O", "note": "The clean boundary has 0.339 fΩ m² in r²SCAN. From its start at the searched site the grains slid by 0.5 Å, and neighbours' distances changed by up to 0.4 Å. So the boundary has changed its form, and the added resistance includes that. In r²SCAN and PBEsol and LAK this cell or the clean one lacks the second, refined self-consistent run, so their difference is less sure.", "r²SCAN": 0.243, "PBEsol": 0.237, "LAK": 0.255}, {"member": "Si", "note": "The clean boundary has 0.339 fΩ m² in r²SCAN. From its start at the searched site the grains slid by 0.2 Å, and neighbours' distances changed by up to 1.2 Å. So the boundary has changed its form, and the added resistance includes that. In r²SCAN and PBEsol and LAK this cell or the clean one lacks the second, refined self-consistent run, so their difference is less sure.", "r²SCAN": -0.004, "PBEsol": -0.005, "LAK": -0.001}, {"member": "Ti", "note": "The clean boundary has 0.339 fΩ m² in r²SCAN. From its start at the searched site the grains slid by 0.2 Å, and neighbours' distances changed by up to 1.1 Å. So the boundary has changed its form, and the added resistance includes that. In r²SCAN and PBEsol and LAK this cell or the clean one lacks the second, refined self-consistent run, so their difference is less sure.", "r²SCAN": 0.573, "PBEsol": 0.55, "LAK": 0.577}], "agreement": {"margin": 0.01, "all methods": {"on_each_member's_sign": {"agree": 6, "disagree": 0, "too_close_to_tell": 2}, "on_each_pair's_order": {"agree": 27, "disagree": 0, "too_close_to_tell": 1}}, "PBEsol against r²SCAN": {"on_each_member's_sign": {"agree": 7, "disagree": 0, "too_close_to_tell": 1}, "on_each_pair's_order": {"agree": 27, "disagree": 0, "too_close_to_tell": 1}, "mean_difference": -0.00512, "mean_absolute_difference_as_percent_of_the_mean_size": 5.0, "mean_absolute_difference_in_changes_between_members_as_percent_of_their_mean_size": 6.4}, "LAK against r²SCAN": {"on_each_member's_sign": {"agree": 6, "disagree": 0, "too_close_to_tell": 2}, "on_each_pair's_order": {"agree": 28, "disagree": 0}, "mean_difference": 0.0055, "mean_absolute_difference_as_percent_of_the_mean_size": 3.2, "mean_absolute_difference_in_changes_between_members_as_percent_of_their_mean_size": 3.0}}}]}